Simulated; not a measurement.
{"formula": "ZrMn3P2", "space_group": "C2/m", "property": "plasma frequency and Fermi velocity", "method": {"name": "r²SCAN", "program": "The DFT code and BoltzTraP2 26.3.1", "known_error": "In our tests on 28 metals, its plasma frequencies missed the measured ones by 13% in the median and were mostly too high, most of all in the magnets Fe and FeSn, at 1.7 and 2.6 times the measured."}, "notes": ["BoltzTraP2 interpolated the bands from 1828 irreducible k-points. The sums over the Fermi surface are at 300 K, without spin–orbit coupling. The plasma frequency is Drude's, unscreened. All electrons are taken to have one mean free path λ, which isn't calculated. Correlations that make electrons heavier are left out.", "These are the figures of the magnetic order that is given, and can change much with that order.", "The remaining notes are on the crystal's structure and ground state.", "r²SCAN can give a metal moments that are too large, or that the real one lacks, and can choose the wrong order."], "values": {"plasma_frequency_eV": 2.08, "rms_fermi_velocity_1e5_m_per_s": 2.27, "resistivity_times_mean_free_path_1e-16_ohm_m2": 28.6, "lowest_plasma_frequency_eV": 1.82, "highest_plasma_frequency_eV": 2.45, "resistivity_times_mean_free_path_along_best_axis_1e-16_ohm_m2": 21.0, "resistivity_times_mean_free_path_along_worst_axis_1e-16_ohm_m2": 35.6, "spin_polarisation_of_current_percent": -10}, "structure": {"cell": {"a": 15.359, "b": 3.556, "c": 9.332, "beta": 106.53}, "sites": [["Zr", "2a", 0, 0, 0], ["Zr", "4i", 0.1511, 0, 0.6991], ["Mn", "2d", 0, 0.5, 0.5], ["Mn", "4i", 0.0449, 0, 0.3477], ["Mn", "4i", 0.2139, 0, 0.4006], ["Mn", "4i", 0.3211, 0, 0.0296], ["Mn", "4i", 0.38, 0, 0.7874], ["P", "4i", 0.2028, 0, 0.1482], ["P", "4i", 0.3596, 0, 0.5278], ["P", "4i", 0.4595, 0, 0.2086]], "relaxed_in": "r²SCAN", "starting_structure": "a calculated one from the Alexandria database"}, "ground_state": {"method": "r²SCAN", "program": "dft", "energy_above_hull_meV_per_atom": 68, "magnetic_order": "ferrimagnetic"}, "notes_on_the_results": {"notes": ["The plasma frequency is 2.45 eV at 19° from a, 1.91 at 19° from the normal to the ab plane and 1.82 along b, with a root mean square of 2.08.", "The resistivity times λ is 21.0 × 10⁻¹⁶ Ω m² at 19° from a, 34.0 at 19° from the normal to the ab plane and 35.6 along b, with a harmonic mean of 28.6.", "The mean plasma frequency is 1.39 eV for the majority spin and 1.54 eV for the minority spin, which add in squares. In these sums the two spins have 0.28 and 0.16 states per eV and atom, with root-mean-square velocities of 1.90 and 2.79 × 10⁵ m/s. With one relaxation time, the current's spin polarisation is 10%, in favour of the minority spin."]}, "run_times": {"this_property": ["r²SCAN single point with band energies, 12 runs (18 atoms, 432 k-points, spin-polarised): from 36 s (bands at 262 k-points) to 1.7 min (bands at 320 k-points) on 16 vCPUs, summing to 15 min.", "BoltzTraP2, band interpolation and Boltzmann transport, 4 runs (18 atoms, 14 bands): from 4 s (104 irreducible k-points) to 15 s (1,828 irreducible k-points) on 4 vCPUs (Intel Xeon), summing to 28 s.", "Together these used 4.1 vCPU-hours."]}}